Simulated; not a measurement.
{"formula": "C18H12Fe2O7S", "space_group": "P-1", "property": "Mössbauer parameters", "of": {"nucleus": "57Fe"}, "method": {"name": "r²SCAN+rVV10", "program": "dft", "known_error": "In our tests its isomer shifts missed 37 measured ones by 0.07 mm/s on average, and its splittings were typically a quarter off, but far more in FeSi, FeP and FeSe and where d orbitals are nearly degenerate."}, "notes": ["The parameters are for atoms at rest. Velocities are for the γ ray of 14.41 keV. The splitting has the sign of eQVzz, for the excited level's tabulated quadrupole moment Q of +160 mb (Stone, IAEA, INDC(NDS)-0833, 2021). A site's number counts its element's sites in the structure's order.", "The isomer shift is against α-iron, at room temperature, from the density at the nucleus by a straight line that is fitted to the measured shifts of 37 sites.", "The remaining notes are on the crystal's structure and ground state.", "In a crystal of molecules, the gap in r²SCAN+rVV10 was typically 35 to 45% narrower than by G₀W₀ in our tests."], "structure": {"cell": {"a": 7.952, "b": 8.608, "c": 12.976, "alpha": 99.42, "beta": 99.33, "gamma": 94.62}, "sites": [["Fe", "2i", 0.0275, 0.3256, 0.3], ["Fe", "2i", 0.1605, 0.4267, 0.7301], ["H", "2i", 0.0421, 0.3264, 0.8937], ["H", "2i", 0.1043, 0.0759, 0.1699], ["H", "2i", 0.1299, 0.6024, 0.916], ["H", "2i", 0.2508, 0.812, 0.1076], ["H", "2i", 0.3227, 0.4718, 0.2531], ["H", "2i", 0.3304, 0.2574, 0.2404], ["H", "2i", 0.3044, 0.2675, 0.9997], ["H", "2i", 0.3598, 0.0991, 0.0563], ["H", "2i", 0.3984, 0.7643, 0.4868], ["H", "2i", 0.4213, 0.1242, 0.9346], ["H", "2i", 0.4173, 0.0548, 0.5892], ["H", "2i", 0.5076, 0.9707, 0.2227], ["C", "2i", 0.0172, 0.5562, 0.8567], ["C", "2i", 0.0166, 0.1644, 0.1586], ["C", "2i", 0.0159, 0.6136, 0.1685], ["C", "2i", 0.0951, 0.3235, 0.1625], ["C", "2i", 0.1374, 0.222, 0.3886], ["C", "2i", 0.1502, 0.2203, 0.7067], ["C", "2i", 0.1526, 0.9035, 0.9024], ["C", "2i", 0.1726, 0.7438, 0.6758], ["C", "2i", 0.1766, 0.7016, 0.2327], ["C", "2i", 0.22, 0.691, 0.3404], ["C", "2i", 0.2538, 0.3549, 0.2329], ["C", "2i", 0.2938, 0.4639, 0.6373], ["C", "2i", 0.2821, 0.8025, 0.1908], ["C", "2i", 0.3463, 0.4688, 0.8305], ["C", "2i", 0.322, 0.1426, 0.9826], ["C", "2i", 0.3668, 0.7751, 0.4041], ["C", "2i", 0.4275, 0.8901, 0.255], ["C", "2i", 0.4703, 0.8762, 0.361], ["O", "2i", 0.1332, 0.0848, 0.6887], ["O", "2i", 0.1591, 0.0631, 0.9262], ["O", "2i", 0.207, 0.1519, 0.4475], ["O", "2i", 0.2751, 0.834, 0.93], ["O", "2i", 0.3007, 0.8045, 0.6635], ["O", "2i", 0.3828, 0.4784, 0.5777], ["O", "2i", 0.4714, 0.494, 0.8909], ["S", "2i", 0.0726, 0.5752, 0.3944]], "relaxed_in": "r²SCAN+rVV10", "starting_structure": "a measured one from the Crystallography Open Database"}, "values": {"sites": {"Fe1": {"isomer_shift_mm_per_s": -0.05, "quadrupole_splitting_mm_per_s": -0.76, "Vzz_1e21_V_per_m2": -4.56, "asymmetry": 0.21, "Vzz_axis": "at 86° to its shortest bond (to C)"}, "Fe2": {"isomer_shift_mm_per_s": -0.14, "quadrupole_splitting_mm_per_s": -0.95, "Vzz_1e21_V_per_m2": -5.59, "asymmetry": 0.4, "Vzz_axis": "at 39° to its shortest bond (to C)"}}, "mean_isomer_shift_mm_per_s": -0.1}, "ground_state": {"method": "r²SCAN+rVV10", "program": "dft", "energy_above_hull_meV_per_atom": 300, "magnetic_order": "none"}, "notes_on_the_results": {"notes": ["By Löwdin's projections, Fe1's d orbitals hold 6.88 electrons, and dxy + dx²−y² − (dxz + dyz)/2 − dz² is +0.02, with z along the axis of Vzz; Fe2's d orbitals hold 6.88 electrons, and dxy + dx²−y² − (dxz + dyz)/2 − dz² is −0.08, with z along the axis of Vzz. These counts move charge from anions to cations, so they compare only between sites with like neighbours, and to about 0.03 electron. A positive imbalance makes Vzz more positive, but uneven p orbitals, which aren't counted, often outweigh it.", "The remaining notes are on the crystal's structure and ground state.", "Its volume ends 6% smaller than in the measured structure from which it began. The calculation leaves out thermal and zero-point expansion."]}, "run_times": {"this_property": ["r²SCAN+rVV10 single point with electric field gradients (80 atoms, 60 k-points): 34 s on 16 vCPUs (AMD EPYC).", "r²SCAN+rVV10 single point (80 atoms, 60 k-points): 3.1 min on 16 vCPUs (Intel Xeon).", "Together these used 59 vCPU-minutes."]}}